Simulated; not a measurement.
{"formula": "V2CuGa", "space_group": "Pmmm", "property": "electric field gradients and quadrupole couplings", "method": {"name": "r²SCAN", "program": "dft", "known_error": "In our tests on 74 crystals, none a known magnet or with a U, 83 quadrupole couplings lay typically 10% from the measured ones, but small ones can be far off, and in four salts with nearly degenerate d orbitals Fe's Mössbauer splittings were mostly 1.6 to 3 times too large."}, "notes": ["The gradients are for atoms at rest. Vzz is the tensor's principal value of largest size. A coupling is the size of eQVzz/h, for the isotope's tabulated quadrupole moment Q (Stone, IAEA, INDC(NDS)-0833, 2021).", "The gradients are those of the magnetic state, whose order, uneven filling of the orbitals or slight distortion can give a site a gradient or an asymmetry that the structure's symmetry forbids. Where it makes a site's atoms differ, the largest is given. An NQR line leaves out the hyperfine field of that order, which would split it.", "The remaining notes are on the crystal's structure and ground state.", "r²SCAN can give a metal moments that are too large, or that the real one lacks, and can choose the wrong order."], "caution": "Some of these results are doubtful; see the notes after them.", "values": {"sites": {"V": {"Vzz_1e21_V_per_m2": -0.5, "asymmetry": 0.24, "isotope": "51V", "quadrupole_coupling_size_MHz": 0.633, "highest_NQR_line_MHz": 0.135}, "Cu": {"Vzz_1e21_V_per_m2": -4.73, "asymmetry": 0.5, "Vzz_axis": "along b", "isotope": "63Cu", "quadrupole_coupling_size_MHz": 25.2, "highest_NQR_line_MHz": 13.1}, "Ga": {"Vzz_1e21_V_per_m2": -7.58, "asymmetry": 0.55, "isotope": "69Ga", "quadrupole_coupling_size_MHz": 31.4, "highest_NQR_line_MHz": 16.5}}}, "structure": {"cell": {"a": 2.612, "b": 4.029, "c": 5.084}, "sites": [["V", "2q", 0, 0, 0.2469], ["Cu", "1f", 0.5, 0.5, 0], ["Ga", "1h", 0.5, 0.5, 0.5]], "relaxed_in": "r²SCAN", "starting_structure": "a calculated one from the Alexandria database"}, "ground_state": {"method": "r²SCAN", "program": "dft", "energy_above_hull_meV_per_atom": 37, "magnetic_order": "antiferromagnetic"}, "notes_on_the_results": {"notes": ["By Löwdin's projections, Cu's d orbitals hold 9.66 electrons, and dxy + dx²−y² − (dxz + dyz)/2 − dz² is +0.02, with z along the axis of Vzz. These counts move charge from anions to cations, so they compare only between sites with like neighbours, and to about 0.03 electron. A positive imbalance makes Vzz more positive, but uneven p orbitals, which aren't counted, often outweigh it.", "At V and Ga, a coarser mesh of k-points may change the gradient by up to a quarter, or by 0.04 × 10²¹ V/m² where it is small."]}, "run_times": {"this_property": ["r²SCAN single point with electric field gradients, 2 runs (8 atoms, spin-polarised): 42 s (1,728 k-points) and 76 s (3,600 k-points) on 16 vCPUs (Intel Xeon).", "r²SCAN single point (8 atoms, 800 k-points, spin-polarised): 27 s on 16 vCPUs (Intel Xeon).", "Together these used 39 vCPU-minutes."]}}